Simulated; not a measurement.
{"formula": "InSbTe3", "space_group": "R3m", "property": "Bader charges", "method": {"name": "r²SCAN+rVV10, with Bader's analysis of the density", "program": "our DFT code", "known_error": "In our tests on over 100 crystals, our DFT code's and VASP's mean charges of an element differed by 0.01 e in the median, and by about 0.3 e at most, in perchlorates, where our DFT code's match a calculation with all the electrons."}, "notes": ["Sites are numbered by element in the order of the structure's list, and are given only where an element's atoms differ by 0.05 e or more.", "A Bader charge is not an oxidation state: in a salt it's usually smaller, and in an alloy it also counts how the atoms share the space.", "Our own script averages the atoms' charges, and gives any maximum of the density on a bond between two like atoms of a non-metal or metalloid to those atoms.", "The values leave out spin–orbit coupling.", "The remaining notes are on the crystal's structure and ground state.", "Without spin–orbit coupling, a narrow gap in r²SCAN+rVV10 of a compound of Sb, Te, Hg or Tl can be too wide as well as too narrow.", "With spin–orbit coupling a gap in r²SCAN+rVV10 is usually too narrow, so it needn't be nearer the real one than the gap without."], "values": {"mean_charges_e": {"In": 0.87, "Sb": 0.6, "Te": -0.49}, "charges_of_unlike_sites_e": {"Te1": -0.55, "Te2": -0.61, "Te3": -0.31}, "mean_basin_volumes_Å3": {"In": 20.3, "Sb": 25.6, "Te": 38.2}}, "structure": {"cell": {"a": 4.277, "c": 30.42}, "sites": [["In", "3a", 0, 0, 0], ["Sb", "3a", 0, 0, 0.205], ["Te", "3a", 0, 0, 0.3826], ["Te", "3a", 0, 0, 0.604], ["Te", "3a", 0, 0, 0.8165]], "relaxed_in": "r²SCAN+rVV10", "starting_structure": "a calculated one, made by putting other elements into a structure from the Materials Project or the Crystallography Open Database and relaxing it with the learned potential PET-OMat"}, "ground_state": {"method": "r²SCAN+rVV10", "program": "our DFT code", "energy_above_hull_meV_per_atom": 12, "magnetic_order": "none"}, "run_times": {"this_property": ["Our DFT code, r²SCAN+rVV10 single point with Bader charges (5 atoms, 338 k-points): 14 s on 4 vCPUs (AMD EPYC)."]}}